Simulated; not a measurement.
{"formula": "BaSr2AlO4F", "space_group": "I4/mcm", "property": "point defect", "of": {"defect": "K on Ba's site"}, "method": {"name": "HSE06 supercell at one k-point, with the atoms held where r²SCAN left them after a search in PBEsol, and corrected for its size", "program": "VASP 6.6.1, with our DFT code for the band gap and the permittivities, and pydefect 0.10.1 for the correction", "known_error": "Only two deep acceptors' levels were checked, which were 0.06 and 0.13 eV deeper than measured; it binds localised holes less deeply than our study in r²SCAN, by up to 2 eV in the widest gaps."}, "notes": ["Charges from +1 to −1 were calculated, in a supercell of 72 atoms whose images lie 9.8 Å apart. There, at one mean-value k-point, away from Γ, VASP relaxed nine defect structures with PBEsol, and then, with r²SCAN, the best at each charge that the defect held. A relaxation stops, often at its first step in the second functional, once it is predicted to gain under 4 meV more in the first or 8 meV in the second, and that gain is counted. One that runs out of steps may have up to 50 meV left. The size correction (after Kumagai and Oba) uses a static permittivity of 12.2 to 13.9 by axis.", "Only the nearest neighbours are listed, so longer bonds may be left out.", "The remaining notes are on the crystal's structure and ground state.", "The gap in r²SCAN is typically 20 to 30% too narrow, by our tests."], "caution": "Some of these results are doubtful; see the notes after them.", "values": {"host_band_gap_eV": 6.12, "stable_charges": [0, -1], "further_charges_may_be_stable": true, "transition_levels": [{"charges": "0/-1", "above_valence_band_eV": null, "below_conduction_band_eV": null}]}, "structure": {"cell": {"a": 6.901, "c": 11.206}, "sites": [["Ba", "4a", 0, 0, 0.25], ["Sr", "8h", 0.1688, 0.6688, 0], ["Al", "4b", 0, 0.5, 0.25], ["O", "16l", 0.1385, 0.6385, 0.3535], ["F", "4c", 0, 0, 0]], "relaxed_in": "r²SCAN", "starting_structure": "a calculated one from the Materials Cloud three-dimensional crystals database, as copied in the data set Massive Atomic Diversity"}, "ground_state": {"method": "r²SCAN", "program": "our DFT code", "energy_above_hull_meV_per_atom": 0, "magnetic_order": "none"}, "notes_on_the_results": {"notes": ["VASP then ran HSE06 on two of the defect's structures and on the perfect cell, with the atoms held. Those are the states that were stable in r²SCAN or might become so, and the hybrid hasn't tested any other charge. The valence-band top is the perfect cell's highest level, moved by r²SCAN's step from its k-point to the true top, and the gap of 6.1 eV is HSE06's by our DFT code.", "As the Fermi level rises through the gap, the defect's charge goes from 0 to −1. (0/−1) isn't settled: at a charge of 0, the study in r²SCAN, with self-interaction taken out, traps its hole, and the hybrid binds it less than that study does, and by under 0.6 eV if at all, on a structure from that study. It isn't known whether the defect can turn positive.", "Counting from the valence-band top, the study from r²SCAN's energies, in the same gap, has (0/−1) at 1.09 eV. That study's energy at a charge of 0 isn't plain r²SCAN's, whose self-interaction tends to spread a carrier. The trapped hole's energy is taken from its orbital, as calculated in the same structure without that carrier.", "At a charge of −1, it has 2 F at 2.81 Å and 8 O at 2.99 Å, where Ba had 2 F at 2.80 Å and 8 O at 2.91 Å.", "With self-interaction taken out, the study in r²SCAN traps a hole 1.09 eV from the valence-band top, at a charge of 0. Methods can differ by half an eV or more on such a carrier, even on one structure.", "These further numbers aren't settled. A state at a charge of 0 isn't counted, since a carrier is bound less than in r²SCAN with its self-interaction taken out. If it is counted, then by HSE06's own states, at 0 and −1, (0/−1) lies 0.52 eV above the valence-band top.", "No starting structure put a second hole into the first one's distortion, so a state with two may lie lower than any here, which would deepen its level or add one.", "HSE06 often makes so wide a gap too narrow, by a few tenths of an eV or, in the widest, by over 2 eV, so levels may lie further from one edge or both than is given, and one just inside the true gap may be missed."]}, "run_times": {"this_property": ["Our DFT code, r²SCAN single point (18 atoms, 32 k-points): 8 s on 4 vCPUs (AMD EPYC).", "Our DFT code, HSE06 single point with band energies (18 atoms, 3×3×3 k-mesh, bands at 2 k-points): 40 s on 16 vCPUs (AMD EPYC).", "Our DFT code, r²SCAN single point with band energies (18 atoms, 75 k-points, bands at 4 k-points): 9 s on 4 vCPUs (AMD EPYC).", "Our DFT code, r²SCAN DFPT Γ-point phonons, permittivity and Born charges with their ground state (18 atoms, 32 k-points, further k-points of its own for the field's response): 32 s on 16 vCPUs (AMD EPYC).", "pydefect, finite-size charge corrections, 14 runs: 2 to 3 s each on 4 vCPUs, summing to 39 s.", "Its runs, timed or not, include those on the perfect crystal, and the semilocal search for the defect's structures."]}}